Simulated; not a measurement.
{"formula": "AsTeSe2", "space_group": "P1", "property": "relaxed structure and formation energy", "method": {"name": "r²SCAN+rVV10", "program": "dft", "known_error": "On layered crystals in our tests, it missed measured formation enthalpies by 0.08 eV per atom and volumes by 1.9% on average. Its competing phases and elements may have used any of our builds. Put on one zero, their energies agreed within 0.13 meV per atom in nine of ten, but about one magnetic run in fifty ended in another state."}, "notes": ["The values with spin–orbit coupling rest on a further run, with no atom moved. All the others leave it out.", "The hull is built from a list of measured and predicted phases of these elements, in the same method. Most of those were relaxed by a learned potential and then loosely by DFT, which in a few left the potential's cell as it was.", "A label such as As1 counts that element's sites, in the structure's order.", "The formation energy is relative to grey As, trigonal Te and trigonal Se.", "Our list of phases has no other structure of this formula, so none was compared.", "Without spin–orbit coupling, a narrow gap in r²SCAN+rVV10 of a compound of Sb, Te, Hg or Tl can be too wide as well as too narrow."], "caution": "Some of these results are doubtful; see the notes after them.", "values": {"formation_energy_eV_per_atom": -0.026, "energy_above_hull_meV_per_atom": 67, "cohesive_energy_eV_per_atom": 2.77, "band_gap_eV": 0.97, "gap_is_direct": false, "least_direct_gap_eV": 1.25, "density_g_per_cm3": 4.7, "volume_Å3_per_atom": 31.86, "magnetic_order": "none", "formation_energy_with_spin_orbit_eV_per_atom": -0.026, "band_gap_with_spin_orbit_eV": 0.95, "least_direct_gap_with_spin_orbit_eV": 1.21, "dimensions_of_bonding": 2, "is_polar": true, "nearest_neighbours_Å": {"As–Se": 2.4, "Te–Se": 2.55}, "neighbours": {"As1 and As2": "3 Se at 2.40 to 2.43 Å [AsSe₃ trigonal pyramid]", "Te1 and Te2": "1 Se at 2.55 to 2.56 Å and 1 Te at 2.72 Å (Se–Te–Te 98 to 101°)", "Se1 and Se4": "1 As at 2.42 Å and 1 Te at 2.55 to 2.56 Å (As–Se–Te 97 to 98°)", "Se2 and Se3": "2 As at 2.40 to 2.43 Å (95 to 105° apart)"}, "lowest_mixture_of_other_formulas": [{"formula": "As2Se3", "space_group": "P2_1/c", "share_of_atoms": 0.625, "formation_energy_eV_per_atom": -0.137, "structure_is_from": "the Materials Project"}, {"formula": "Te2Se", "space_group": "C2", "share_of_atoms": 0.375, "formation_energy_eV_per_atom": -0.019, "structure_is_from": "our own calculations"}], "energy_above_that_mixture_meV_per_atom": 67}, "structure": {"cell": {"a": 4.731, "b": 6.494, "c": 9.32, "alpha": 83.84, "beta": 103.87, "gamma": 113.53}, "sites": [["As", "1a", 0, 0, 0], ["As", "1a", 0.3457, 0.4919, 0.7896], ["Te", "1a", 0.1882, 0.0903, 0.4046], ["Te", "1a", 0.127, 0.4928, 0.3755], ["Se", "1a", -0.1098, 0.4771, 0.5986], ["Se", "1a", 0.0659, 0.3917, -0.0098], ["Se", "1a", 0.5315, 0.8936, 0.8015], ["Se", "1a", 0.7211, 0.8827, 0.1993]], "relaxed_in": "r²SCAN+rVV10", "before_relaxation": {"source": "a calculated one from the Alexandria database", "space_group": "P1", "cell": {"a": 5.858, "b": 6.287, "c": 9.891, "alpha": 91.48, "beta": 95.14, "gamma": 114.13}, "sites": [["As", "1a", 0, 0, 0], ["As", "1a", 0.4148, 0.5002, 0.83], ["Te", "1a", 0.2594, 0.0807, 0.3739], ["Te", "1a", 0.3498, 0.5353, 0.4482], ["Se", "1a", 0.0969, 0.4904, 0.6518], ["Se", "1a", 0.1372, 0.4225, 0.0099], ["Se", "1a", 0.596, 0.9231, 0.8719], ["Se", "1a", 0.8423, 0.9384, 0.2226]]}}, "notes_on_the_results": {"notes": ["DFT reaches this structure both by itself and after a learned potential has taken the relaxation's first steps. No distortion of lower symmetry was looked for, except any that an order of spins or orbitals brings, so the crystal may be unstable against one.", "The crystal's relaxation moved far from the starting structure.", "Through its 3 Se, each As shares corners with 2 As (As–Se–As 95 to 105°). That count leaves out Te.", "The strongest bonds, judged by their lengths, form layers, and the shortest contact between those is Te–Se at 3.47 Å.", "No moments survive from a start with parallel spins.", "The band gap is indirect, from a point near k = (−0.5, 0.46, 0.42) to the zone-boundary point k = (0, 0.5, 0). The least direct gap lies at the zone-boundary point k = (−0.5, 0.5, 0.5). Here k is in the reciprocal axes of the conventional cell."]}, "run_times": {"relaxation_and_ground_state": ["The learned potential PET-MAD, first guess at the structure, which DFT may not use (8 atoms): 16 s on 4 vCPUs (AMD EPYC).", "r²SCAN+rVV10 single point (8 atoms, 32 k-points, spin-polarised): 3 s on one H100 GPU.", "r²SCAN+rVV10 single point (8 atoms, 32 k-points, spin-polarised): 7 s on 16 vCPUs (AMD EPYC).", "r²SCAN+rVV10 single point (8 atoms, 30 k-points): 22 s on 4 vCPUs (AMD EPYC 7R13).", "r²SCAN+rVV10 relaxation (8 atoms, 80 k-points, 19 steps): 9 s on one H100 GPU.", "r²SCAN+rVV10 relaxation, 3 runs (8 atoms): from 29 s (18 k-points, 17 steps) to 2.7 min (168 k-points, 5 steps) on 4 vCPUs, summing to 4.2 min.", "r²SCAN+rVV10 relaxation, 2 runs (8 atoms): 20 s (40 k-points, 9 steps) and 46 s (80 k-points, 13 steps) on 16 vCPUs (AMD EPYC).", "r²SCAN+rVV10 single point with band energies, 3 runs (8 atoms, 48 k-points): from 18 s (bands at 15 k-points) to 47 s (bands at 144 k-points) on 4 vCPUs, summing to 84 s.", "r²SCAN+rVV10+SOC single point with band energies (8 atoms, 30 k-points, bands at 13 k-points): 53 s on 4 vCPUs (Intel Xeon 6975P-C).", "Together these used 48 vCPU-minutes and 12 s of an H100."]}}